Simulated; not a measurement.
{"formula": "K2PdVSe4", "space_group": "Fddd", "property": "relaxed structure and formation energy", "method": {"name": "r²SCAN+rVV10", "program": "dft", "known_error": "On compounds with a large volume per atom in our tests, it missed measured formation enthalpies by 0.06 eV per atom and volumes by 1.7% on average. Its competing phases and elements may have used any of our builds. Put on one zero, their energies agreed within 0.13 meV per atom in nine of ten, but about one magnetic run in fifty ended in another state."}, "notes": ["A learned potential took the relaxation's first steps, and DFT finished it. No distortion of lower symmetry was looked for, except any that an order of spins or orbitals brings, so the crystal may be unstable against one.", "The hull is built from a list of measured and predicted phases of these elements, in the same method. Most of those were relaxed by a learned potential and then loosely by DFT, which in a few left the potential's cell as it was.", "In our tests the cohesive energies of 22 transition metals missed by 0.4 eV per atom on average, and a compound carries its elements' errors in proportion.", "The states at the Fermi level are averaged over about 0.1 eV.", "Our list of phases has no other structure of this formula, so none was compared.", "This is the lowest state found from eight collinear starts."], "structure": {"origin_choice": 2, "cell": {"a": 5.733, "b": 13.251, "c": 22.53}, "sites": [["K", "16g", 0.125, 0.125, 0.3037], ["Pd", "8a", 0.125, 0.125, 0.125], ["V", "8b", 0.125, 0.125, 0.625], ["Se", "32h", 0.1016, 0.2696, 0.8169]], "relaxed_in": "r²SCAN+rVV10", "before_relaxation": {"source": "a calculated one from the Alexandria database", "space_group": "Fddd", "origin_choice": 2, "cell": {"a": 5.814, "b": 13.555, "c": 23.063}, "sites": [["K", "16g", 0.125, 0.125, 0.3044], ["Pd", "8a", 0.125, 0.125, 0.125], ["V", "8b", 0.125, 0.125, 0.625], ["Se", "32h", 0.1, 0.2719, 0.8171]]}}, "values": {"formation_energy_eV_per_atom": -0.969, "energy_above_hull_meV_per_atom": 62, "cohesive_energy_eV_per_atom": 3.72, "band_gap_eV": 0.0, "states_at_fermi_level_per_eV_per_atom": 0.54, "unenhanced_sommerfeld_coefficient_mJ_per_K2_per_mol_of_atoms": 1.27, "density_g_per_cm3": 4.28, "volume_Å3_per_atom": 26.74, "magnetic_order": "none", "dimensions_of_bonding": 3, "is_polar": false, "nearest_neighbours_Å": {"V–Se": 2.31, "Pd–Se": 2.47, "K–Se": 3.35}, "neighbours": {"K": "8 Se at 3.35 to 3.57 Å", "Pd": "4 Se at 2.47 Å and 2 V at 2.87 Å [PdSe₄ tetrahedron, angles 101 to 116°]", "V": "4 Se at 2.31 Å and 2 Pd at 2.87 Å [VSe₄ tetrahedron]", "Se": "1 V at 2.31 Å, 1 Pd at 2.47 Å (V–Se–Pd 73°) and 4 K at 3.35 to 3.57 Å"}, "shortest_distances_of_other_pairs_Å": {"K–Pd": 3.95, "K–V": 3.95}, "lowest_mixture_of_other_formulas": [{"formula": "K3VSe4", "space_group": "Pnma", "share_of_atoms": 0.444, "formation_energy_eV_per_atom": -1.254, "structure_is_from": "Alexandria"}, {"formula": "K2Pd3Se4", "space_group": "Fddd", "share_of_atoms": 0.375, "formation_energy_eV_per_atom": -0.787, "structure_is_from": "the Materials Project"}, {"formula": "V5Se8", "space_group": "C2/m", "share_of_atoms": 0.181, "formation_energy_eV_per_atom": -0.987, "structure_is_from": "the Materials Project"}], "energy_above_that_mixture_meV_per_atom": 62}, "notes_on_the_results": {"notes": ["Through its 4 Se, Pd shares edges with 2 V. Through its 4 Se, V shares edges with 2 Pd. That count leaves out K.", "The formation energy is relative to bcc K, fcc Pd (ferromagnetic in r²SCAN+rVV10, unlike the real metal; the moments lower that metal by about 10 meV per Pd atom), bcc V and trigonal Se."]}, "run_times": {"relaxation_and_ground_state": ["The learned potential PET-OMat, first guess at the structure, which DFT may not use (16 atoms): 14 s on 4 vCPUs (Intel Xeon).", "r²SCAN+rVV10 single point (16 atoms, 20 k-points, spin-polarised): 44 s on 4 vCPUs (Intel Xeon).", "r²SCAN+rVV10 single point, 11 runs: from 13 s (16 atoms, 160 k-points, light settings) to 4.4 min (32 atoms, 80 k-points, spin-polarised, light settings) on 16 vCPUs (Intel Xeon), summing to 14 min.", "r²SCAN+rVV10 relaxation (16 atoms, 120 k-points, 5 steps): 34 s on 16 vCPUs (Intel Xeon).", "r²SCAN+rVV10 single point with band energies (16 atoms, 160 k-points, bands at 130 k-points): 22 s on 16 vCPUs (AMD EPYC).", "Together these used 4.0 vCPU-hours."]}}